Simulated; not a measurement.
{"series": "A molecule parts over two of the surface's atoms (the etchant: HX; the proton's relay: none; the surface: bare amorphous Al₂O₃; the earlier steps: 1 × HX on one O; the atoms to which its halves are drawn: Al and OH)", "what_changes": "the halogen X", "about": "These values are gathered from the members' own records, and the series may have further members that aren't given here. A pair of members is compared in the methods that have both. The methods disagree on it if two put it in opposite orders, each by more than any stated margin, and it's otherwise too close to tell if one is within that margin. Signs are counted likewise. A percentage is null where the mean size is within the margin. Agreement between methods doesn't show that they're right.", "quantities": [{"quantity": "the barrier from the lowest earlier minimum on the surface to the saddle, in eV", "methods_and_checks": ["Plane-wave PAW DFT on slabs in VASP 6.6.1, with no zero-point terms. A learned potential proposed the structures, r²SCAN+rVV10 converged them, and any other method is a single point on those. This sort of step hasn't been checked against measurements. Where 17 saddles from the same search were set against experiments, mostly for small molecules on silicon and metals, r²SCAN+rVV10's energy from the gas was off by 0.38 eV on average (70% of their mean size), and too low in 16. These checks, and any counts of repeated searches, are from calculations in our DFT code, another code. The quickest 26 of 28 steps that were searched afresh in both codes had the same sort of outcome, though in one a search found only a part of the path. Their r²SCAN+rVV10 barriers and other energies differed by a mean 0.018 eV (under 2%), and by at most 0.05 eV but for two reaction energies (0.13 and 0.28 eV), whose searches probably found different products. The other 2 weren't compared. RPBE has no dispersion term, so can put a state that dispersion binds, as it does a large adsorbed molecule, far too high. The methods' agreement is therefore also counted without it."], "members": [{"member": "F", "note": "Other bonds changed too, so its value isn't this step's. It's at O71, which its earlier steps chose, so other members may be at other sites of the glass."}, {"member": "Cl", "note": "Its own record lists a doubt. It counts from the gas bound at another site. It's at O71, which its earlier steps chose, so other members may be at other sites of the glass.", "r²SCAN+rVV10": 0.59, "HSE06-D3(BJ)": 0.6, "rev-vdW-DF2": 0.65, "RPBE": 0.66}, {"member": "Br", "note": "Its own record lists a doubt. It counts from the gas bound at another site. It's at O71, which its earlier steps chose, so other members may be at other sites of the glass.", "r²SCAN+rVV10": 0.66, "HSE06-D3(BJ)": 0.65, "rev-vdW-DF2": 0.73, "RPBE": 0.72}], "agreement": {"margin": 0.03, "all methods but RPBE": {"on_each_member's_sign": {"agree": 2, "disagree": 0}, "on_each_pair's_order": {"agree": 1, "disagree": 0}}, "all methods": {"on_each_member's_sign": {"agree": 2, "disagree": 0}, "on_each_pair's_order": {"agree": 1, "disagree": 0}}, "HSE06-D3(BJ) against r²SCAN+rVV10": {"on_each_member's_sign": {"agree": 2, "disagree": 0}, "on_each_pair's_order": {"agree": 1, "disagree": 0}, "mean_difference": 0.0, "mean_absolute_difference_as_percent_of_the_mean_size": 1.6, "mean_absolute_difference_in_changes_between_members_as_percent_of_their_mean_size": 28.6}, "rev-vdW-DF2 against r²SCAN+rVV10": {"on_each_member's_sign": {"agree": 2, "disagree": 0}, "on_each_pair's_order": {"agree": 1, "disagree": 0}, "mean_difference": 0.065, "mean_absolute_difference_as_percent_of_the_mean_size": 10.4, "mean_absolute_difference_in_changes_between_members_as_percent_of_their_mean_size": 14.3}, "RPBE against r²SCAN+rVV10": {"on_each_member's_sign": {"agree": 2, "disagree": 0}, "on_each_pair's_order": {"agree": 1, "disagree": 0}, "mean_difference": 0.065, "mean_absolute_difference_as_percent_of_the_mean_size": 10.4, "mean_absolute_difference_in_changes_between_members_as_percent_of_their_mean_size": 14.3}}}, {"quantity": "the largest rise on the whole way from the reactants to the products, any desorption included, in eV", "methods_and_checks": ["Plane-wave PAW DFT on slabs in VASP 6.6.1, with no zero-point terms. A learned potential proposed the structures, r²SCAN+rVV10 converged them, and any other method is a single point on those. This sort of step hasn't been checked against measurements. Where 17 saddles from the same search were set against experiments, mostly for small molecules on silicon and metals, r²SCAN+rVV10's energy from the gas was off by 0.38 eV on average (70% of their mean size), and too low in 16. These checks, and any counts of repeated searches, are from calculations in our DFT code, another code. The quickest 26 of 28 steps that were searched afresh in both codes had the same sort of outcome, though in one a search found only a part of the path. Their r²SCAN+rVV10 barriers and other energies differed by a mean 0.018 eV (under 2%), and by at most 0.05 eV but for two reaction energies (0.13 and 0.28 eV), whose searches probably found different products. The other 2 weren't compared. RPBE has no dispersion term, so can put a state that dispersion binds, as it does a large adsorbed molecule, far too high. The methods' agreement is therefore also counted without it."], "members": [{"member": "F", "note": "Other bonds changed too, so its value isn't this step's. It's at O71, which its earlier steps chose, so other members may be at other sites of the glass."}, {"member": "Cl", "note": "Its own record lists a doubt. It counts from the gas bound at another site. It's at O71, which its earlier steps chose, so other members may be at other sites of the glass. Once what leaves is taken away, Cl102 moves by 2.0 Å and bonds to Al88. No path with both motions was calculated, and one may rise higher.", "r²SCAN+rVV10": 0.97, "HSE06-D3(BJ)": 0.82, "rev-vdW-DF2": 0.96, "RPBE": 0.66}, {"member": "Br", "note": "Its own record lists a doubt. It counts from the gas bound at another site. It's at O71, which its earlier steps chose, so other members may be at other sites of the glass. Once what leaves is taken away, Br102 moves by 2.1 Å and bonds to Al88. No path with both motions was calculated, and one may rise higher.", "r²SCAN+rVV10": 1.09, "HSE06-D3(BJ)": 0.89, "rev-vdW-DF2": 1.08, "RPBE": 0.72}], "agreement": {"margin": 0.03, "all methods but RPBE": {"on_each_member's_sign": {"agree": 2, "disagree": 0}, "on_each_pair's_order": {"agree": 1, "disagree": 0}}, "all methods": {"on_each_member's_sign": {"agree": 2, "disagree": 0}, "on_each_pair's_order": {"agree": 1, "disagree": 0}}, "HSE06-D3(BJ) against r²SCAN+rVV10": {"on_each_member's_sign": {"agree": 2, "disagree": 0}, "on_each_pair's_order": {"agree": 1, "disagree": 0}, "mean_difference": -0.175, "mean_absolute_difference_as_percent_of_the_mean_size": 17.0, "mean_absolute_difference_in_changes_between_members_as_percent_of_their_mean_size": 41.7}, "rev-vdW-DF2 against r²SCAN+rVV10": {"on_each_member's_sign": {"agree": 2, "disagree": 0}, "on_each_pair's_order": {"agree": 1, "disagree": 0}, "mean_difference": -0.01, "mean_absolute_difference_as_percent_of_the_mean_size": 1.0, "mean_absolute_difference_in_changes_between_members_as_percent_of_their_mean_size": 0.0}, "RPBE against r²SCAN+rVV10": {"on_each_member's_sign": {"agree": 2, "disagree": 0}, "on_each_pair's_order": {"agree": 1, "disagree": 0}, "mean_difference": -0.34, "mean_absolute_difference_as_percent_of_the_mean_size": 33.0, "mean_absolute_difference_in_changes_between_members_as_percent_of_their_mean_size": 50.0}}}, {"quantity": "the saddle's energy from the gas, in eV", "methods_and_checks": ["Plane-wave PAW DFT on slabs in VASP 6.6.1, with no zero-point terms. A learned potential proposed the structures, r²SCAN+rVV10 converged them, and any other method is a single point on those. This sort of step hasn't been checked against measurements. Where 17 saddles from the same search were set against experiments, mostly for small molecules on silicon and metals, r²SCAN+rVV10's energy from the gas was off by 0.38 eV on average (70% of their mean size), and too low in 16. These checks, and any counts of repeated searches, are from calculations in our DFT code, another code. The quickest 26 of 28 steps that were searched afresh in both codes had the same sort of outcome, though in one a search found only a part of the path. Their r²SCAN+rVV10 barriers and other energies differed by a mean 0.018 eV (under 2%), and by at most 0.05 eV but for two reaction energies (0.13 and 0.28 eV), whose searches probably found different products. The other 2 weren't compared. RPBE has no dispersion term, so can put a state that dispersion binds, as it does a large adsorbed molecule, far too high. The methods' agreement is therefore also counted without it."], "members": [{"member": "F", "note": "Its own record lists a doubt. It's at O71, which its earlier steps chose, so other members may be at other sites of the glass.", "r²SCAN+rVV10": -0.42, "HSE06-D3(BJ)": -0.31, "rev-vdW-DF2": -0.3, "RPBE": 0.04}, {"member": "Cl", "note": "Its own record lists a doubt. It's at O71, which its earlier steps chose, so other members may be at other sites of the glass.", "r²SCAN+rVV10": 0.02, "HSE06-D3(BJ)": 0.04, "rev-vdW-DF2": 0.08, "RPBE": 0.51}, {"member": "Br", "note": "Its own record lists a doubt. It's at O71, which its earlier steps chose, so other members may be at other sites of the glass.", "r²SCAN+rVV10": 0.06, "HSE06-D3(BJ)": 0.02, "rev-vdW-DF2": 0.1, "RPBE": 0.56}], "agreement": {"margin": 0.03, "all methods but RPBE": {"on_each_member's_sign": {"agree": 1, "disagree": 0, "too_close_to_tell": 2}, "on_each_pair's_order": {"agree": 2, "disagree": 0, "too_close_to_tell": 1}}, "all methods": {"on_each_member's_sign": {"agree": 0, "disagree": 1, "too_close_to_tell": 2}, "on_each_pair's_order": {"agree": 2, "disagree": 0, "too_close_to_tell": 1}}, "HSE06-D3(BJ) against r²SCAN+rVV10": {"on_each_member's_sign": {"agree": 1, "disagree": 0, "too_close_to_tell": 2}, "on_each_pair's_order": {"agree": 2, "disagree": 0, "too_close_to_tell": 1}, "mean_difference": 0.03, "mean_absolute_difference_as_percent_of_the_mean_size": 34.0, "mean_absolute_difference_in_changes_between_members_as_percent_of_their_mean_size": 31.2}, "rev-vdW-DF2 against r²SCAN+rVV10": {"on_each_member's_sign": {"agree": 2, "disagree": 0, "too_close_to_tell": 1}, "on_each_pair's_order": {"agree": 2, "disagree": 0, "too_close_to_tell": 1}, "mean_difference": 0.0733, "mean_absolute_difference_as_percent_of_the_mean_size": 44.0, "mean_absolute_difference_in_changes_between_members_as_percent_of_their_mean_size": 16.7}, "RPBE against r²SCAN+rVV10": {"on_each_member's_sign": {"agree": 1, "disagree": 1, "too_close_to_tell": 1}, "on_each_pair's_order": {"agree": 3, "disagree": 0}, "mean_difference": 0.483, "mean_absolute_difference_as_percent_of_the_mean_size": 290.0, "mean_absolute_difference_in_changes_between_members_as_percent_of_their_mean_size": 8.3}}}, {"quantity": "the adsorption energy, in eV", "methods_and_checks": ["Plane-wave PAW DFT on slabs in VASP 6.6.1, with no zero-point terms. A learned potential proposed the structures, r²SCAN+rVV10 converged them, and any other method is a single point on those. This sort of step hasn't been checked against measurements. Where 17 saddles from the same search were set against experiments, mostly for small molecules on silicon and metals, r²SCAN+rVV10's energy from the gas was off by 0.38 eV on average (70% of their mean size), and too low in 16. These checks, and any counts of repeated searches, are from calculations in our DFT code, another code. The quickest 26 of 28 steps that were searched afresh in both codes had the same sort of outcome, though in one a search found only a part of the path. Their r²SCAN+rVV10 barriers and other energies differed by a mean 0.018 eV (under 2%), and by at most 0.05 eV but for two reaction energies (0.13 and 0.28 eV), whose searches probably found different products. The other 2 weren't compared. RPBE has no dispersion term, so can put a state that dispersion binds, as it does a large adsorbed molecule, far too high. The methods' agreement is therefore also counted without it."], "members": [{"member": "F", "note": "Its own record lists a doubt. It's at O71, which its earlier steps chose, so other members may be at other sites of the glass.", "r²SCAN+rVV10": -1.01, "HSE06-D3(BJ)": -0.85, "rev-vdW-DF2": -0.94, "RPBE": -0.49}, {"member": "Cl", "note": "Its own record lists a doubt. It's at O71, which its earlier steps chose, so other members may be at other sites of the glass.", "r²SCAN+rVV10": -0.57, "HSE06-D3(BJ)": -0.56, "rev-vdW-DF2": -0.57, "RPBE": -0.14}, {"member": "Br", "note": "Its own record lists a doubt. It's at O71, which its earlier steps chose, so other members may be at other sites of the glass.", "r²SCAN+rVV10": -0.61, "HSE06-D3(BJ)": -0.63, "rev-vdW-DF2": -0.62, "RPBE": -0.16}], "agreement": {"margin": 0.03, "all methods but RPBE": {"on_each_member's_sign": {"agree": 3, "disagree": 0}, "on_each_pair's_order": {"agree": 3, "disagree": 0}}, "all methods": {"on_each_member's_sign": {"agree": 3, "disagree": 0}, "on_each_pair's_order": {"agree": 2, "disagree": 0, "too_close_to_tell": 1}}, "HSE06-D3(BJ) against r²SCAN+rVV10": {"on_each_member's_sign": {"agree": 3, "disagree": 0}, "on_each_pair's_order": {"agree": 3, "disagree": 0}, "mean_difference": 0.05, "mean_absolute_difference_as_percent_of_the_mean_size": 8.7, "mean_absolute_difference_in_changes_between_members_as_percent_of_their_mean_size": 40.9}, "rev-vdW-DF2 against r²SCAN+rVV10": {"on_each_member's_sign": {"agree": 3, "disagree": 0}, "on_each_pair's_order": {"agree": 3, "disagree": 0}, "mean_difference": 0.02, "mean_absolute_difference_as_percent_of_the_mean_size": 3.7, "mean_absolute_difference_in_changes_between_members_as_percent_of_their_mean_size": 18.2}, "RPBE against r²SCAN+rVV10": {"on_each_member's_sign": {"agree": 3, "disagree": 0}, "on_each_pair's_order": {"agree": 2, "disagree": 0, "too_close_to_tell": 1}, "mean_difference": 0.467, "mean_absolute_difference_as_percent_of_the_mean_size": 63.9, "mean_absolute_difference_in_changes_between_members_as_percent_of_their_mean_size": 20.5}}}, {"quantity": "the reaction energy, in eV", "methods_and_checks": ["Plane-wave PAW DFT on slabs in VASP 6.6.1, with no zero-point terms. A learned potential proposed the structures, r²SCAN+rVV10 converged them, and any other method is a single point on those. This sort of step hasn't been checked against measurements. Where 17 saddles from the same search were set against experiments, mostly for small molecules on silicon and metals, r²SCAN+rVV10's energy from the gas was off by 0.38 eV on average (70% of their mean size), and too low in 16. These checks, and any counts of repeated searches, are from calculations in our DFT code, another code. The quickest 26 of 28 steps that were searched afresh in both codes had the same sort of outcome, though in one a search found only a part of the path. Their r²SCAN+rVV10 barriers and other energies differed by a mean 0.018 eV (under 2%), and by at most 0.05 eV but for two reaction energies (0.13 and 0.28 eV), whose searches probably found different products. The other 2 weren't compared. RPBE has no dispersion term, so can put a state that dispersion binds, as it does a large adsorbed molecule, far too high. The methods' agreement is therefore also counted without it."], "members": [{"member": "F", "note": "Its own record lists a doubt. It's at O71, which its earlier steps chose, so other members may be at other sites of the glass.", "r²SCAN+rVV10": -0.27, "HSE06-D3(BJ)": -0.22, "rev-vdW-DF2": -0.24, "RPBE": -0.33}, {"member": "Cl", "note": "Its own record lists a doubt. It's at O71, which its earlier steps chose, so other members may be at other sites of the glass.", "r²SCAN+rVV10": 0.4, "HSE06-D3(BJ)": 0.27, "rev-vdW-DF2": 0.39, "RPBE": 0.38}, {"member": "Br", "note": "Its own record lists a doubt. It's at O71, which its earlier steps chose, so other members may be at other sites of the glass.", "r²SCAN+rVV10": 0.48, "HSE06-D3(BJ)": 0.26, "rev-vdW-DF2": 0.46, "RPBE": 0.47}], "agreement": {"margin": 0.03, "all methods but RPBE": {"on_each_member's_sign": {"agree": 3, "disagree": 0}, "on_each_pair's_order": {"agree": 2, "disagree": 0, "too_close_to_tell": 1}}, "all methods": {"on_each_member's_sign": {"agree": 3, "disagree": 0}, "on_each_pair's_order": {"agree": 2, "disagree": 0, "too_close_to_tell": 1}}, "HSE06-D3(BJ) against r²SCAN+rVV10": {"on_each_member's_sign": {"agree": 3, "disagree": 0}, "on_each_pair's_order": {"agree": 2, "disagree": 0, "too_close_to_tell": 1}, "mean_difference": -0.1, "mean_absolute_difference_as_percent_of_the_mean_size": 34.8, "mean_absolute_difference_in_changes_between_members_as_percent_of_their_mean_size": 36.0}, "rev-vdW-DF2 against r²SCAN+rVV10": {"on_each_member's_sign": {"agree": 3, "disagree": 0}, "on_each_pair's_order": {"agree": 3, "disagree": 0}, "mean_difference": 0.0, "mean_absolute_difference_as_percent_of_the_mean_size": 5.2, "mean_absolute_difference_in_changes_between_members_as_percent_of_their_mean_size": 6.7}, "RPBE against r²SCAN+rVV10": {"on_each_member's_sign": {"agree": 3, "disagree": 0}, "on_each_pair's_order": {"agree": 3, "disagree": 0}, "mean_difference": -0.03, "mean_absolute_difference_as_percent_of_the_mean_size": 7.8, "mean_absolute_difference_in_changes_between_members_as_percent_of_their_mean_size": 6.7}}}]}